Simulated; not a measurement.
{"material": "amorphous C₅₀N₂₅Si₂₅ at 3.256 g/cm³", "family": "covalent amorphous films", "design": {"base": "C", "second": "Si", "second_percent": 25, "third": "N", "third_percent": 25, "fourth": null, "fourth_percent": 0, "packing": 105}, "nominal_atomic_percent": {"C": 50.0, "N": 25.0, "Si": 25.0}, "method": "One cell of this glass, which learned potentials quenched from the melt and DFT then relaxed. One cell's values scatter about the glass's. Springs hindered gas molecules from forming while it was hot, and where there is Si they also hinder any O from bonding to C or H. The density is an input. So fast a quench leaves far more dangling bonds than a real film has, and the composition may really crystallise or unmix. VASP then calculated the cells in r²SCAN+rVV10 at one k-point, without spin. A cell counts as relaxed if no force is over 0.15 eV/Å. A learned potential proposes how the ions follow a strain or a field, and directions in which it slides are pinned. That can leave one cell's modulus a fifth too high. The moduli are Voigt's averages, an upper bound. Neighbours are counted within 0.4 Å of the sum of their covalent radii but not across four-membered rings, and their means are over the atoms other than hydrogen. The mean bond length averages each kind of bond's median, and leaves out bonds to hydrogen. The formation energy is from the elements' crystals and molecules, whose runs had their own cutoff and k-meshes, with no correction. The electrons' responses are plain r²SCAN's. The spectrum is of independent electrons on a finer mesh, with the empty bands raised by HSE06's shift. The index is at 633 nm, from ε∞ in a finite field, with that spectrum's dispersion. A defect's absorption can pull a cell's index below √ε∞.", "check_against_measurements": {"summary": "Against measurements on deposited films, at their measured densities, this method's mean error, and its root-mean-square error in a change, were: Young's modulus 15% high and 31% (9 cases, and 4 with no value); index 31% high and 76% (10 cases, and 7 with no value); dielectric constant κ 4% low and 23% (13 cases, and 1 with no value). Over amorphous materials of all sorts, they were 1% high and 2% for 50 bond lengths, and 1% high and 13% for 53 coordination numbers. The index did no better than predicting no change. No formation energy or thermal conductivity was compared.", "properties": {"Young's modulus": {"bar": "missed, with an error in a change of 31%, against a bar of 22% and 143% for predicting no change", "least_change_taken_as_resolved": "37%"}, "dielectric constant κ": {"bar": "missed, with an error in a change of 23%, against a bar of 15% and 40% for predicting no change", "least_change_taken_as_resolved": "27%"}, "mean bond length": {"bar": "missed, with an error in a change of 2.7% among films, against a bar of 2% and 22% for predicting no change", "least_change_taken_as_resolved": "4%"}, "mean coordination number": {"bar": "missed, with an error in a change of 13% (15% among films), against a bar of 10% and 69% for predicting no change", "least_change_taken_as_resolved": "17%"}}, "failed": {"refractive index": "an error in a change of 76%, against a bar of 3.5% and 18% for predicting no change"}}, "caution": "Some of these results are doubtful; see the notes after them.", "atoms_in_the_cell": {"C": 48, "N": 24, "Si": 24}, "density_g_per_cm3": 3.256, "youngs_modulus_gpa": 371.44, "mean_coordination": 3.521, "mean_bond_length_angstrom": 1.635, "formation_energy_ev_per_atom": -0.081, "pressure_gpa": 19.156, "bulk_modulus_gpa": 271.292, "shear_modulus_gpa": 146.029, "failures": [], "structure_from_the_learned_potential": {"cubic_cell_side_angstrom": 9.319, "positions_angstrom": {"C": [[7.433, 1.625, 2.582], [9.295, 9.002, 2.074], [5.967, 2.978, 3.947], [7.831, 2.444, 0.226], [7.67, 6.088, 8.931], [5.566, 4.353, 6.216], [6.506, 6.803, 0.27], [3.839, 6.506, 5.689], [8.772, 8.739, 9.182], [7.802, 2.135, 8.018], [4.009, 4.181, 0.338], [9.029, 0.036, 3.466], [7.637, 8.732, 8.284], [5.005, 4.655, 8.585], [8.654, 0.22, 1.025], [7.836, 0.907, 3.694], [4.485, 4.478, 7.177], [4.689, 3.765, 1.604], [7.156, 8.374, 6.037], [2.711, 4.582, 2.626], [3.881, 0.826, 6.922], [7.294, 1.219, 4.993], [7.394, 0.746, 7.614], [7.712, 6.396, 7.552], [5.991, 1.203, 8.122], [5.198, 8.385, 8.253], [5.314, 6.144, 8.805], [5.952, 3.221, 1.598], [6.468, 2.584, 2.706], [7.398, 0.404, 6.155], [6.374, 8.303, 9.155], [6.492, 2.352, 5.13], [5.78, 5.315, 5.298], [3.581, 6.888, 7.157], [4.669, 7.099, 8.081], [7.712, 1.29, 1.182], [2.841, 6.938, 4.636], [7.474, 7.725, 7.238], [6.12, 3.72, 8.61], [4.475, 3.189, 3.918], [3.476, 5.459, 6.717], [3.705, 2.503, 4.836], [6.361, 2.64, 7.655], [4.965, 0.297, 7.69], [6.647, 3.241, 0.426], [4.004, 3.878, 2.807], [6.102, 3.012, 6.278], [2.366, 7.722, 7.348]], "N": [[0.512, 2.167, 5.023], [1.276, 3.486, 0.44], [0.737, 5.378, 7.499], [2.54, 8.511, 2.188], [8.258, 4.642, 5.114], [2.195, 3.009, 7.239], [2.102, 6.441, 0.591], [1.98, 1.756, 2.572], [4.732, 8.902, 4.225], [4.675, 0.715, 1.661], [0.327, 7.784, 9.29], [5.169, 6.513, 5.262], [7.121, 5.246, 2.589], [0.092, 7.184, 5.387], [8.495, 5.22, 0.308], [2.59, 1.167, 9.283], [1.424, 4.608, 5.031], [0.439, 6.464, 2.817], [0.845, 0.442, 7.209], [0.011, 3.755, 2.761], [2.173, 0.095, 4.858], [7.025, 7.565, 3.381], [8.872, 2.931, 7.477], [4.537, 6.708, 2.233]], "Si": [[0.741, 1.987, 6.699], [1.52, 3.312, 2.097], [2.631, 2.876, 8.987], [0.139, 3.681, 4.473], [5.951, 0.617, 0.673], [1.174, 7.668, 1.551], [1.945, 4.606, 6.605], [8.839, 5.795, 6.278], [1.622, 8.009, 5.665], [3.757, 0.696, 5.085], [8.699, 5.187, 2.049], [6.879, 4.637, 4.135], [9.134, 3.712, 8.988], [1.195, 1.047, 3.932], [1.919, 5.654, 3.83], [8.721, 7.594, 3.872], [6.023, 7.92, 4.707], [3.694, 7.858, 3.257], [3.372, 5.657, 1.299], [3.038, 0.721, 1.574], [6.235, 6.638, 2.116], [1.34, 6.721, 8.441], [2.377, 0.202, 7.839], [3.915, 2.685, 6.593]]}}, "structure_relaxed_by_dft": {"cubic_cell_side_angstrom": 9.319, "positions_angstrom": {"C": [[7.46, 1.625, 2.594], [9.301, 8.991, 2.08], [5.993, 2.978, 3.95], [7.843, 2.455, 0.233], [7.645, 6.041, 8.949], [5.553, 4.379, 6.24], [6.486, 6.767, 0.284], [3.816, 6.53, 5.702], [8.758, 8.714, 9.205], [7.787, 2.135, 8.03], [4.012, 4.161, 0.34], [9.039, 0.021, 3.474], [7.629, 8.719, 8.306], [4.99, 4.644, 8.596], [8.686, 0.234, 1.034], [7.849, 0.903, 3.706], [4.457, 4.484, 7.186], [4.7, 3.778, 1.618], [7.188, 8.363, 6.04], [2.705, 4.61, 2.629], [3.888, 0.827, 6.899], [7.306, 1.227, 5.013], [7.38, 0.732, 7.649], [7.689, 6.375, 7.562], [5.967, 1.203, 8.145], [5.194, 8.376, 8.248], [5.283, 6.131, 8.821], [5.966, 3.223, 1.602], [6.486, 2.568, 2.712], [7.397, 0.4, 6.181], [6.373, 8.277, 9.177], [6.506, 2.351, 5.142], [5.77, 5.335, 5.326], [3.572, 6.889, 7.162], [4.658, 7.096, 8.083], [7.721, 1.282, 1.182], [2.814, 6.977, 4.672], [7.476, 7.708, 7.257], [6.153, 3.757, 8.604], [4.487, 3.236, 3.918], [3.456, 5.465, 6.735], [3.679, 2.539, 4.788], [6.38, 2.639, 7.668], [4.956, 0.295, 7.694], [6.648, 3.241, 0.43], [4.014, 3.952, 2.824], [6.033, 2.981, 6.289], [2.365, 7.713, 7.37]], "N": [[0.521, 2.173, 4.987], [1.311, 3.5, 0.419], [0.713, 5.348, 7.522], [2.543, 8.502, 2.178], [8.252, 4.63, 5.117], [2.177, 2.984, 7.213], [2.097, 6.439, 0.591], [1.974, 1.759, 2.521], [4.759, 8.917, 4.204], [4.674, 0.77, 1.672], [0.312, 7.764, 9.278], [5.145, 6.531, 5.24], [7.107, 5.245, 2.606], [0.086, 7.177, 5.409], [8.528, 5.242, 0.337], [2.574, 1.139, 9.254], [1.419, 4.616, 5.03], [0.437, 6.464, 2.83], [0.875, 0.377, 7.073], [0.015, 3.756, 2.752], [2.217, 0.123, 4.805], [7.032, 7.571, 3.379], [8.898, 2.883, 7.495], [4.53, 6.701, 2.25]], "Si": [[0.744, 1.97, 6.657], [1.53, 3.333, 2.082], [2.647, 2.854, 8.954], [0.145, 3.688, 4.46], [5.967, 0.616, 0.699], [1.186, 7.643, 1.551], [1.932, 4.594, 6.603], [8.826, 5.787, 6.283], [1.582, 8.104, 5.718], [3.795, 0.727, 5.047], [8.689, 5.186, 2.076], [6.859, 4.643, 4.155], [9.164, 3.729, 8.978], [1.216, 1.061, 3.895], [1.922, 5.682, 3.844], [8.718, 7.587, 3.896], [6.028, 7.93, 4.713], [3.689, 7.859, 3.284], [3.392, 5.667, 1.281], [3.037, 0.712, 1.553], [6.221, 6.636, 2.136], [1.333, 6.706, 8.436], [2.395, 0.183, 7.813], [3.95, 2.68, 6.554]]}}, "notes_on_the_results": {"known_limit": "A later test found that the cells of amorphous C₅₀N₂₅Si₂₅ at 3.256 g/cm³ (a packing of 105) have partly unmixed. On average, C is 79% of the atoms in a cell's richer half and 13% in the other, where a random mix would give about 59% and 41%. The means over the cells may therefore depend on their size, and needn't be a uniform film's. "}, "run_times": ["melt and quenches on learned NEPs in LAMMPS, and an anneal on PET-MAD-S 1.6, 6 runs (96 atoms): 4,842 to 4,914 s each on 4 vCPUs (AMD EPYC).", "r²SCAN+rVV10 relaxation in VASP, 5 runs (96 atoms): 186 to 695 s each on 16 vCPUs (AMD EPYC, Intel Xeon).", "r²SCAN response to a field in VASP, 3 runs (96 atoms): 455 to 1,178 s each on 16 vCPUs (AMD EPYC, Intel Xeon).", "a step, with no result: 4,289 s on 16 vCPUs (AMD EPYC).", "r²SCAN+rVV10 elastic constants in VASP, 5 runs (96 atoms): 586 to 1,563 s each on 16 vCPUs (AMD EPYC, Intel Xeon).", "HSE06 levels in VASP, 3 runs (96 atoms): 43 to 69 s each on 16 vCPUs (AMD EPYC, Intel Xeon).", "r²SCAN optical spectrum in VASP, 3 runs (96 atoms): 191 to 277 s each on 16 vCPUs (AMD EPYC, Intel Xeon).", "r²SCAN+rVV10 force constants in VASP, 2 runs (96 atoms): 502 to 586 s each on 16 vCPUs (AMD EPYC)."]}